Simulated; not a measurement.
{"formula": "C24H32CuN4O6", "space_group": "P-1", "property": "magnetic ordering temperature, exchange couplings and magnons", "method": {"name": "r²SCAN+rVV10 fit to collinear orders' energies, with a classical Monte Carlo", "program": "The DFT code and UppASD 6.0.2", "known_error": "Our tests had too few crystals with such spins to give its error."}, "notes": ["These values belong to the calculated collinear order, which may well not be the real one, and another order would have others.", "The couplings are from the energies of collinear orders, with the relaxed crystal held. 14 runs were made, in cells of up to 134 atoms. The k-meshes have 12 points.", "This fit gave KCuF₃ five times its measured temperature, so with spins on Cu its temperatures may be far too high.", "The model leaves out anisotropy, which can hold a collinear order against a small gain.", "The Curie–Weiss temperature is much rougher than an ordering temperature, and can have the wrong sign where couplings compete.", "A coupling's neighbours are the number of such pairs that an atom of its first site has, on average.", "With the same couplings, quantum spins S would have mean-field and Curie–Weiss temperatures (S + 1)/S times as large as these classical ones.", "The remaining notes are on the crystal's structure and ground state.", "r²SCAN binds monovalent Cu in oxides too weakly against divalent Cu and the metal, by about 0.1 eV for each Cu atom in our test against measurement. So it makes Cu₂O unstable against CuO and Cu, though the real one is stable.", "Without a U, the gap in r²SCAN+rVV10 of a compound with moments on an open d shell can be several times too narrow.", "r²SCAN+rVV10 can choose the wrong magnetic order, or give one to a crystal that really has none."], "caution": "Some of these results are doubtful; see the notes after them.", "values": {"curie_temperature_K": null, "mean_field_temperature_K": null, "curie_weiss_temperature_K": -0.26, "model_keeps_the_order": false, "magnon_bandwidth_meV": null, "mean_spins_with_what_they_induce_μB": {"Cu": 1.0}, "chief_couplings": [{"pair": "Cu–Cu", "distance_Å": 6.7, "neighbours": 2, "J_meV": 0.0}, {"pair": "Cu–Cu", "distance_Å": 8.86, "neighbours": 2, "J_meV": 0.0}, {"pair": "Cu–Cu", "distance_Å": 9.26, "neighbours": 2, "J_meV": -0.02}, {"pair": "Cu–Cu", "distance_Å": 10.93, "neighbours": 2, "J_meV": -0.01}]}, "structure": {"cell": {"a": 6.704, "b": 8.859, "c": 10.928, "alpha": 76.66, "beta": 75.77, "gamma": 71.54}, "sites": [["N", "2i", 0.0175, 0.7699, 0.0504], ["N", "2i", 0.1687, 0.5103, 0.112], ["H", "2i", 0.0103, 0.7174, 0.3305], ["H", "2i", 0.091, 0.745, 0.4628], ["H", "2i", 0.0723, 0.939, 0.573], ["H", "2i", 0.0861, 0.6946, 0.7356], ["H", "2i", 0.1493, 0.4143, 0.3912], ["H", "2i", 0.2292, 0.4414, 0.5247], ["H", "2i", 0.2795, 0.3996, 0.1291], ["H", "2i", 0.2983, 0.1152, 0.4531], ["H", "2i", 0.3285, 0.864, 0.6165], ["H", "2i", 0.296, 0.1277, 0.2019], ["H", "2i", 0.3538, 0.6699, 0.002], ["H", "2i", 0.3629, 0.134, 0.5948], ["H", "2i", 0.3474, 0.7082, 0.253], ["H", "2i", 0.4413, 0.1105, 0.8795], ["H", "2i", 0.4828, 0.5802, 0.6766], ["H", "2i", 0.5305, 0.1368, 0.19], ["Cu", "1a", 0, 0, 0], ["C", "2i", 0.0442, 0.2707, 0.5681], ["C", "2i", 0.0475, 0.4649, 0.8408], ["C", "2i", 0.0739, 0.9708, 0.7586], ["C", "2i", 0.0951, 0.4256, 0.4928], ["C", "2i", 0.143, 0.3004, 0.8807], ["C", "2i", 0.1646, 0.5694, 0.7669], ["C", "2i", 0.1811, 0.963, 0.6208], ["C", "2i", 0.1988, 0.6527, 0.0482], ["C", "2i", 0.235, 0.122, 0.5547], ["C", "2i", 0.3638, 0.2362, 0.8487], ["C", "2i", 0.3839, 0.504, 0.7345], ["C", "2i", 0.4813, 0.34, 0.7748], ["O", "2i", 0.1233, 0.0052, 0.2062], ["O", "2i", 0.1966, 0.9582, 0.8366], ["O", "2i", 0.3809, 0.2016, 0.196]], "relaxed_in": "r²SCAN+rVV10", "starting_structure": "a measured one from the Crystallography Open Database"}, "ground_state": {"method": "r²SCAN+rVV10", "program": "dft", "energy_above_hull_meV_per_atom": 126, "magnetic_order": "ferromagnetic", "kind_of_order_is_decided_in_this_method": false}, "notes_on_the_results": {"notes": ["They are fitted to E = −Σ J e·e over pairs of unit vectors, so a positive J favours parallel spins. There are 4 couplings, out to 10.9 Å, which take in those of longer bonds. The fit misses the energies by 0.00 meV per spin, where those energies span 0.07 meV per spin. One of the orders lies 0.07 meV per spin below the calculated order.", "All of one atom's couplings add up to: Cu −0.07 meV.", "Cooled in UppASD, the model ends in another collinear order, 0.07 meV per spin below this order. In that state the Cu–Cu pairs at 9.26 Å that are parallel in this order have a mean cosine of −1.00, and the Cu–Cu pairs at 10.93 Å that are parallel in this order have a mean cosine of −1.00.", "In a classical Monte Carlo (UppASD) the cooled state orders at 0.15 K, against 0.26 K in mean field. Since that state isn't the collinear order that was calculated, neither of its temperatures is given as a value. The order's stiffness depends on distant couplings, which stand in for all longer ones, so the Monte Carlo's figure is rough.", "The remaining notes are on the crystal's structure and ground state.", "Its volume ends 6% smaller than in the measured structure from which it began. The calculation leaves out thermal and zero-point expansion.", "The magnetic order is undecided, since the lowest states are too close to rank with confidence."]}, "run_times": {"this_property": ["r²SCAN+rVV10 single point, 14 runs (134 atoms, 12 k-points, spin-polarised): 28 to 39 s each on 16 vCPUs (AMD EPYC), summing to 7.4 min.", "UppASD, classical Heisenberg Monte Carlo temperature scan with the model's ground state (1 spin and 4 couplings per cell, supercells of some thousands of spins): 31 s on 16 vCPUs (Intel Xeon).", "Together these used 2.1 vCPU-hours."]}}